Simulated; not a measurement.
{"formula": "C20H16N4O16Yb2", "space_group": "P-1", "property": "refractive index and optical absorption", "method": {"name": "r²SCAN+rVV10 by independent particles, moved to HSE06's gap, without excitons, local fields, phonons or spin–orbit coupling", "program": "dft", "known_error": "We have no test on compounds of ytterbium, and in our tests on 54 other crystals with direct gaps over 1.2 eV, it missed the refractive index measured below the gap by 3% on average."}, "notes": ["Spin–orbit coupling, which is left out, splits a partly filled f shell, and may change the gap and this spectrum markedly.", "The onsets share the error of HSE06's gap. We have no test on such magnets, and in our tests on 44 magnetic insulators of 3d metals HSE06 missed the measured gap by 0.7 eV on average.", "Coordinates of k are in the reciprocal axes of the conventional cell.", "The remaining notes are on the crystal's structure and ground state.", "r²SCAN binds trivalent Yb too weakly, by about 0.6 eV for each Yb atom beyond its usual error, and divalent YbCl₂ by 0.4, in our tests against measurement. It also puts Yb's filled 4f levels too high, which narrows the gap of a compound of divalent Yb or closes it.", "Beside the open 4f shell of trivalent Ce, Eu or Yb, the gap in r²SCAN+rVV10 usually opens at the 4f levels, and was 4 to 8 times too narrow in our tests on five oxides.", "r²SCAN+rVV10 can choose the wrong magnetic order, or give one to a crystal that really has none."], "caution": "Some of these results are doubtful; see the notes after them.", "structure": {"cell": {"a": 6.658, "b": 7.334, "c": 11.896, "alpha": 86.88, "beta": 77.1, "gamma": 81.13}, "sites": [["N", "2i", 0.0932, 0.2856, 0.11], ["N", "2i", 0.2478, 0.6349, 0.8765], ["H", "2i", 0.1059, 0.6008, 0.7368], ["H", "2i", 0.2272, 0.2703, 0.1391], ["H", "2i", 0.2651, 0.8063, 0.533], ["H", "2i", 0.3508, 0.1209, 0.8967], ["H", "2i", 0.3487, 0.4977, 0.2764], ["H", "2i", 0.4167, 0.6854, 0.0693], ["H", "2i", 0.4094, 0.7787, 0.4105], ["H", "2i", 0.4849, 0.649, 0.7923], ["Yb", "2i", 0.3231, 0.1663, 0.4222], ["C", "2i", 0.0572, 0.2403, 0.0062], ["C", "2i", 0.0862, 0.5468, 0.515], ["C", "2i", 0.0908, 0.1377, 0.8161], ["C", "2i", 0.0922, 0.6427, 0.824], ["C", "2i", 0.1257, 0.8084, 0.1745], ["C", "2i", 0.1592, 0.7064, 0.9837], ["C", "2i", 0.1843, 0.1608, 0.9068], ["C", "2i", 0.2302, 0.8483, 0.2673], ["C", "2i", 0.2271, 0.0739, 0.7034], ["C", "2i", 0.2514, 0.7289, 0.0751], ["O", "2i", 0.0286, 0.703, 0.5613], ["O", "2i", 0.1767, 0.1463, 0.6131], ["O", "2i", 0.1882, 0.0088, 0.3073], ["O", "2i", 0.2676, 0.4639, 0.4925], ["O", "2i", 0.3615, 0.7214, 0.2964], ["O", "2i", 0.3736, 0.3636, 0.2613], ["O", "2i", 0.387, 0.9577, 0.7052], ["O", "2i", 0.3943, 0.8445, 0.4859]], "relaxed_in": "r²SCAN+rVV10", "starting_structure": "a measured one from the Crystallography Open Database"}, "values": {"refractive_index_at_long_wavelengths": 1.7, "electronic_permittivity": 2.88, "refractive_index_at_589_nm": 1.73, "refractive_index_at_589_nm_by_polarisation": {"at 28° from b": 1.53, "at 25° from a": 1.75, "at 32° from c": 1.88}, "birefringence_at_long_wavelengths": 0.311, "birefringence_at_589_nm": 0.343, "abbe_number": 29, "onset_of_direct_absorption_at_1_per_μm_eV": 3.38, "onset_above_band_gap_eV": 0.01, "onset_of_direct_absorption_at_10_per_μm_eV": 3.42, "direct_absorption_at_589_nm_per_μm": 0, "efficiency_of_an_ideal_solar_cell_0.5_μm_thick_by_direct_absorption_percent": 1.7}, "ground_state": {"method": "r²SCAN+rVV10", "program": "dft", "energy_above_hull_meV_per_atom": 127, "magnetic_order": "antiferromagnetic", "kind_of_order_is_decided_in_this_method": false}, "notes_on_the_results": {"notes": ["The shift to HSE06's gap, of 2.98 eV, is probably set by d or f levels. It would then be false for the other transitions, and this spectrum far from the real one.", "Every transition is moved up by 2.98 eV, which makes the least direct gap 3.38 eV, as in HSE06. That is also its band gap, to within 0.02 eV.", "The transition across r²SCAN+rVV10's least direct gap, at the zone-boundary point k = (0.5, 0.5, 0.5), is forbidden or nearly so: its Kane energy 2|p|²/m is under 0.01 eV. No transition at that point up to 3.0 eV higher has a mean Kane energy of 1 eV. But absorption is strong just above that gap, so the transition across the least direct gap doesn't describe the edge.", "Some polarisation reaches 1 per μm at 3.38 eV, and at 3.60 eV all of them do, a spread of 0.22 eV. The first polarisation lies at 34° from c and the last at 23° from b, 85° apart.", "Up to 10 eV, the mean ε₂, smoothed by 0.1 eV, has peaks of 0.61 at 3.5 eV, 0.19 at 4.5 eV, 5.9 at 7.3 eV and 1.4 at 8.7 eV.", "The shift exceeds the gap that it corrects, so the strength of the absorption near the edge is uncertain. Where that absorption is strong, the index is uncertain too, even at long wavelengths. In a magnet one shift for all transitions is crude, and those within an ion's own shell, which colour many such crystals, are missing. Local fields would lower the index and the absorption most for light polarised perpendicular to its layers. In our tests on four layered semiconductors, that index less the one within the layers was 0.2 to 0.6 too high, so a large birefringence may be half the real one, and a small one many times too small or of the wrong sign. r²SCAN+rVV10 misplaces the f levels of Yb, so the transitions from or to them are unreliable.", "The remaining notes are on the crystal's structure and ground state.", "The magnetic order is undecided, since the lowest states are too close to rank with confidence.", "The gap depends on the order: in r²SCAN+rVV10 and on the same k-points, another state, with a net moment of 1.0 μB per formula unit, has a gap that is 0.06 eV narrower."]}, "run_times": {"this_property": ["HSE06 single point with band energies (58 atoms, 18 k-points, bands at 6 k-points, spin-polarised): 38 min on 32 vCPUs (AMD EPYC).", "r²SCAN+rVV10 single point with independent-particle optics, 2 runs (58 atoms, 80 k-points, spin-polarised): 11 min (1 k-point for the optics, 74 empty bands) and 82 min (148 empty bands, k·p interpolation between the k-points) on 16 vCPUs (AMD EPYC).", "Together these used 46 vCPU-hours."]}}